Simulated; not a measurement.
{"formula": "Sr2NbWN5", "space_group": "Cmc2_1", "property": "piezoelectric response", "method": {"name": "r²SCAN, from the Berry phases and stresses of strained cells, the Born charges and the vibrations at Γ, at 0 K", "program": "dft", "known_error": "In our tests of r²SCAN on three crystals like wurtzite, d₃₃ was 2 to 20% from the measured one, and a soft crystal's coefficients, or those whose electrons' and atoms' parts largely cancel, can be much further off."}, "notes": ["The coefficients are the independent ones of one domain, in Voigt's notation, with x along a and y in the plane of a and b. e is for a held strain, and d for a free crystal. Both change sign in the inverted crystal.", "The values leave out spin–orbit coupling.", "The remaining notes are on the crystal's structure and ground state.", "The gap in r²SCAN is typically 20 to 30% too narrow, by our tests."], "values": {"largest_longitudinal_e_C_per_m2": 0.26, "largest_longitudinal_d_pC_per_N": 2.5, "largest_shear_d_pC_per_N": 6.5, "size_of_hydrostatic_d_pC_per_N": 0.6, "largest_longitudinal_g_mV_m_per_N": 21.4, "largest_thickness_coupling_k2_percent": 0.5, "largest_shear_thickness_coupling_k2_percent": 1.0, "largest_clamped_film_e31f_C_per_m2": 0.75, "largest_harvesting_figure_GPa": 5.4, "e_C_per_m2": {"e15": 0.12, "e24": 0.15, "e31": -0.66, "e32": 0.17, "e33": 0.25}, "d_pC_per_N": {"d15": 2.6, "d24": 2.7, "d31": -3.7, "d32": 2.7, "d33": 1.6}, "elastic_constants_GPa": {"C11": 249, "C12": 73.9, "C13": 41.0, "C22": 117, "C23": 80.7, "C33": 111, "C44": 53.2, "C55": 45.9, "C66": 65.1}}, "structure": {"cell": {"a": 3.335, "b": 14.776, "c": 11.016}, "sites": [["Sr", "4a", 0, 0.1086, 0], ["Sr", "4a", 0, 0.1392, 0.3519], ["Nb", "4a", 0, 0.219, 0.6348], ["W", "4a", 0, 0.4452, 0.234], ["N", "4a", 0, 0.0349, 0.6513], ["N", "4a", 0, 0.2889, 0.0277], ["N", "4a", 0, 0.3236, 0.2775], ["N", "4a", 0, 0.3397, 0.6684], ["N", "4a", 0, 0.4977, 0.8769]], "relaxed_in": "r²SCAN", "starting_structure": "a calculated one from the Alexandria database"}, "ground_state": {"method": "r²SCAN", "program": "dft", "energy_above_hull_meV_per_atom": 21, "magnetic_order": "none"}, "notes_on_the_results": {"notes": ["The longitudinal e is largest in size along (x, y, z) = (0.00, 0.54, 0.84), at +0.26 C/m². Of that, −0.26 comes from the electrons with the atoms held, and +0.52 from the atoms' shifts.", "A plate's most nearly longitudinal thickness vibration has a coupling k² of up to 0.5%, with the plate's normal along c. Along it, the static permittivity with the cell held is 11.8, and the stiffness against stretching is 111 GPa. A shear thickness vibration's k² is up to 1.0%, with the normal along (x, y, z) = (0.43, 0.00, 0.90). Its motion is along (x, y, z) = (0.78, 0.00, −0.62), with an e of 0.30 C/m² in size and a stiffness at zero field of 56.7 GPa. The static permittivity along that normal is 17.7.", "In a film that its substrate holds in the plane, the transverse coefficient e₃₁,f, which is the charge on its faces for a stretch in the plane, is up to 0.75 C/m² in size, with the film's normal along c. With that normal, e₃₁,f is −0.75 C/m² for a stretch along (x, y, z) = (1.00, 0.00, 0.00), against −0.01 for one across that. Of the −0.75, +0.37 comes from the electrons with the atoms held, and −1.12 from the atoms' shifts. The harvesting figure e₃₁,f²/ε is up to 5.4 GPa, with the normal along c, where the film's relative permittivity is 11.8.", "In size, the largest longitudinal d is 2.5 pC/N, along (x, y, z) = (0.00, 0.73, 0.69). The largest voltage coefficient g of a plate with electrodes on its faces, which is d over the free crystal's permittivity, both along its normal, is 21.4 mV m/N, along (x, y, z) = (0.00, 0.69, 0.72). The largest shear coefficient of any cut is 6.5 pC/N in size, with the field along c, and the shear in the plane normal to the field. The hydrostatic coefficient, which is the polarisation that an equal pressure on all sides gives, is 0.6 pC/N in size. For a field along the polar axis, in whichever sense gives the larger result, the least of the three principal strain coefficients is −2.7 pC/N."]}, "run_times": {"this_property": ["r²SCAN DFPT Γ-point phonons, permittivity and Born charges with their ground state (18 atoms, 81 k-points, further k-points of its own for the field's response): 2.2 min on 16 vCPUs (Intel Xeon).", "r²SCAN single point with Berry-phase polarisation (18 atoms, 192 k-points): 76 s on 4 vCPUs (Intel Xeon).", "r²SCAN single point with Berry-phase polarisation, 6 runs (18 atoms, 192 k-points): 21 to 31 s each on 16 vCPUs (Intel Xeon), summing to 2.6 min.", "Together these used 83 vCPU-minutes."]}}